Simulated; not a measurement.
{"formula": "Ba3Pt2In3", "space_group": "Cmcm", "property": "plasma frequency and Fermi velocity", "method": {"name": "r²SCAN", "program": "The DFT code and BoltzTraP2 26.3.1", "known_error": "In our tests on 28 metals, its plasma frequencies missed the measured ones by 13% in the median and were mostly too high, most of all in the magnets Fe and FeSn, at 1.7 and 2.6 times the measured."}, "notes": ["BoltzTraP2 interpolated the bands from 574 irreducible k-points. The sums over the Fermi surface are at 300 K, without spin–orbit coupling. The plasma frequency is Drude's, unscreened. All electrons are taken to have one mean free path λ, which isn't calculated. Correlations that make electrons heavier are left out."], "structure": {"cell": {"a": 4.523, "b": 12.441, "c": 17.543}, "sites": [["Ba", "4c", 0, 0.1577, 0.25], ["Ba", "8f", 0, 0.4478, 0.104], ["Pt", "8f", 0, 0.2578, 0.6137], ["In", "4c", 0, 0.8618, 0.25], ["In", "8f", 0, 0.1718, 0.0374]], "relaxed_in": "r²SCAN", "starting_structure": "a calculated one from the Alexandria database"}, "values": {"plasma_frequency_eV": 2.77, "rms_fermi_velocity_1e5_m_per_s": 3.7, "resistivity_times_mean_free_path_1e-16_ohm_m2": 25.4, "lowest_plasma_frequency_eV": 1.85, "highest_plasma_frequency_eV": 3.7, "resistivity_times_mean_free_path_along_best_axis_1e-16_ohm_m2": 14.3, "resistivity_times_mean_free_path_along_worst_axis_1e-16_ohm_m2": 52.6}, "ground_state": {"method": "r²SCAN", "program": "dft", "energy_above_hull_meV_per_atom": 37, "magnetic_order": "none"}, "notes_on_the_results": {"notes": ["The plasma frequency is 3.70 eV along a, 2.43 along c and 1.85 along b, with a root mean square of 2.77. On their own k-mesh, these sums have 0.66 states per eV and atom at the Fermi level.", "The resistivity times λ is 14.3 × 10⁻¹⁶ Ω m² along a, 34.1 along c and 52.6 along b, with a harmonic mean of 25.4."]}, "run_times": {"this_property": ["r²SCAN single point with band energies, 7 runs (16 atoms, 120 k-points): from 18 s (bands at 42 k-points) to 74 s (bands at 574 k-points) on 16 vCPUs (AMD EPYC), summing to 5.6 min.", "BoltzTraP2, band interpolation and Boltzmann transport, 4 runs (16 atoms, 11 bands): from 3 s (42 irreducible k-points) to 3 s (574 irreducible k-points) on 4 vCPUs (AMD EPYC), summing to 12 s.", "Together these used 90 vCPU-minutes."]}}